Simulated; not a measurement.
{"subject": "Diffusion of one Zr adatom at a B step (with a triangular microfacet) of Pt(111)", "series": ["Adatoms at a B step (with a triangular microfacet) of Pt(111), in which the adatom changes", "Zr adatoms at a B step (with a triangular microfacet) of metals' close-packed faces, in which the substrate's metal changes"], "substrate": "The cell has Pt₉₆ and one adatom, in 11.08 × 13.00 Å at 90°, and is 25.1 Å high. It was cut from the fcc crystal (a = 3.918 Å in PBEsol), with close-packed rows along x, and its lowest 48 atoms are held. The slab is the vicinal (3 3 2) face, whose straight steps have no kinks and lie only five or six rows apart. The clean slab was relaxed in each semilocal method, also from one random shake, which found nothing lower by over 0.02 eV. No other reconstruction was tried, whatever the real face does.", "method": {"PBEsol": "Plane-wave PAW in the DFT code, with a cutoff of 420 eV (the middle of a smooth one), 3 × 3 k-points centred on Γ, Gaussian smearing of 0.15 eV extrapolated to zero, and a dipole correction. Sites and saddles were run without spin, unless a test of each found a lower magnetic state. Each site and saddle is converged to 0.03 eV/Å on DFT's own forces, and each saddle's DFT curvature along its path is negative or nearly zero, unless a doubt says otherwise. Forces had an SCF tolerance of 1e-6 eV an atom, which is looser than the default. Each energy had the default, and the program's search for lower electronic states. In a magnetic slab that search keeps the order of the slab's moments.", "r²SCAN+rVV10": "Converged in the same way at its own lattice constant (+0.2%), with a cutoff of 570 eV. Its points began at PBEsol's, and it had no search of its own for other sites or paths.", "RPBE": "Converged in the same way at its own lattice constant (+1.9%), with a cutoff of 420 eV. Its points began at PBEsol's, and it had no search of its own for other sites or paths.", "search": "The learned potential PET-MAD-S v1.6.0 and then PET-OMAD-S v1.0.0, corrected to this case's 31 PBEsol points, proposed the structures. From 18 unlike places it found 4 sites and traced 4 paths between sites, and 2 exchanges with one surface atom, of which DFT followed the lowest if it came within about 0.6 eV of the hops. Every energy here is DFT's, but which sites a saddle joins, and the stability of each point in other directions, rest on that corrected potential.", "left_out": "The energies have no zero-point or thermal part, and no spin–orbit coupling. The cell is neutral, and the surface has no defects but those named."}, "known_errors": ["Against 5 measured barriers along steps, r²SCAN+rVV10's median error is 35% (0.27 eV), and against 10 measured Ehrlich–Schwoebel barriers it is 0.15 eV (120% of their mean size), with 0.68 eV the worst. PBEsol's are 39% and 136%, and RPBE's 30% and 98%. Always guessing the median measured value would err by 18% and 0.05 eV (44%), so both miss our marks. It was noticed afterwards that one measured descent probably counts from a trap at the step's brink. Counted so, r²SCAN+rVV10's median error falls to 0.10 eV (85%), which still misses. Real steps have kinks, at which descent can be easier. On flat faces, mostly of metals, r²SCAN+rVV10's barriers have a median error of 26% against 87 measurements, which misses our mark of 20%.", "Against 26 measured adsorption energies of metal atoms, nearly all on metals, r²SCAN+rVV10's median error is 26% (0.53 eV; always guessing the measured median gives 15%), and it binds too strongly in 21. That misses our mark of 10%.", "A harder search from other starts, begun on another potential, was made for 7 random cases of this sort (1 slower one had not ended, and may do worse). It changed none of 27 barriers by over 0.03 eV, and 1 more had a value in only one of the searches. Rearranged structures are only met by chance, and it met one over 0.1 eV below the usual search's lowest in none of those cases.", "In 4 random cases at steps, one more layer with a finer k-mesh and more vacuum changed barriers by a mean of 0.02 eV (4% of their mean size) and at most 0.05 eV, and adsorption energies by a mean of 0.01 eV (1% or less of their mean size) and at most 0.01 eV. It changed one case's Ehrlich–Schwoebel barriers by more, from +0.09 to -0.06 eV by a hop, and from -0.07 to -0.16 by exchange. Wider terraces weren't tried. "], "meanings": "An adsorption energy is from the clean slab and the free atom, and is negative where the atom binds. The terrace's hop runs along the step, between the first and second rows behind the edge's own. A barrier for descending counts from the lowest site at the brink, or from the terrace's if the brink has none. An Ehrlich–Schwoebel barrier is the descent's saddle less that of the terrace's hop. In an exchange the adatom takes the place of an atom of the edge, and pushes it out to the step's foot. Exchange on the terrace and along the foot isn't covered, though on some (100) faces it is the terrace's easier move.", "doubts": ["Some of these results are doubtful; see the notes after them."], "energies_eV": {"barrier for hopping on the terrace": {"PBEsol": 0.193, "r²SCAN+rVV10": 0.169, "RPBE": 0.164}, "barrier for hopping along the step's foot": {"PBEsol": 0.59, "r²SCAN+rVV10": 0.628, "RPBE": 0.507}, "barrier for descending by a hop": {"PBEsol": 0.581, "r²SCAN+rVV10": 0.611, "RPBE": 0.548}, "Ehrlich–Schwoebel barrier, by a hop": {"PBEsol": 0.821, "r²SCAN+rVV10": 0.925, "RPBE": 0.817}, "barrier for descending by exchange": {"PBEsol": 0.062, "r²SCAN+rVV10": 0.039, "RPBE": 0.046}, "Ehrlich–Schwoebel barrier, by exchange": {"PBEsol": 0.303, "r²SCAN+rVV10": 0.353, "RPBE": 0.315}, "energy at the step's foot, from the terrace": {"PBEsol": -1.158, "RPBE": -0.951}, "adsorption energy at the step's foot": {"PBEsol": -9.678, "r²SCAN+rVV10": -9.096, "RPBE": -8.276}, "adsorption energy in the rearranged structure": {"PBEsol": -9.833}}, "agreement_between_methods": ["The barrier for hopping along the step's foot spans 0.121 eV among these 3 methods, or 21% of their mean size.", "The adsorption energy at the step's foot spans 1.402 eV among these 3 methods, or 16% of their mean size.", "Of descent by a hop and descent by exchange, descent by exchange is lower in PBEsol, r²SCAN+rVV10 and RPBE.", "They agree on the sign of each energy that more than one of them gives."], "rates_per_second": {"about": "At 25, 100, 250 and 400 °C, for crossing one copy of that saddle from the site that its barrier counts from, by transition-state theory with no tunnelling or recrossing. Every method takes PBEsol's prefactors, which treat the adatom alone, on a held slab, as a quantum harmonic oscillator. The prefactors haven't been checked against measurements, and an error of 0.1 eV in a barrier changes a rate 49-fold at 25 °C and 5.6-fold at 400 °C.", "hopping on the terrace": {"prefactor": "2.8e12, 2.7e12, 2.7e12, 2.7e12 (from vibrations of 3.1, 4.0 and 7.6 THz at the site, and 4.6 and 7.5 THz across the saddle)", "note": "The barrier is under 3 kT from 400 °C in r²SCAN+rVV10 and RPBE. The motion is then no longer by separate hops, and the rate is only a scale.", "PBEsol": "1.5e9, 6.8e9, 3.8e10, 9.8e10", "r²SCAN+rVV10": "3.8e9, 1.4e10, 6.5e10, 1.5e11", "RPBE": "4.7e9, 1.7e10, 7.2e10, 1.6e11", "fastest_over_slowest": "3.1, 2.5, 1.9, 1.6"}, "hopping along the step's foot": {"prefactor": "2.0e12, 2.0e12, 2.0e12, 2.0e12 (from vibrations of 2.7, 3.9 and 6.5 THz at the site, and 5.5 and 6.2 THz across the saddle)", "PBEsol": "2.1e2, 2.1e4, 4.1e6, 7.7e7", "r²SCAN+rVV10": "4.8e1, 6.6e3, 1.8e6, 4.0e7", "RPBE": "5.4e3, 2.8e5, 2.6e7, 3.2e8", "fastest_over_slowest": "1.1e2, 43, 15, 8.1"}, "descending by a hop": {"prefactor": "2.0e12, 2.0e12, 2.0e12, 2.0e12 (from vibrations of 3.1, 3.6 and 7.4 THz at the site, and 5.7 and 7.0 THz across the saddle)", "PBEsol": "3.1e2, 2.9e4, 5.2e6, 9.2e7", "r²SCAN+rVV10": "9.6e1, 1.1e4, 2.7e6, 5.5e7", "RPBE": "1.1e3, 8.1e4, 1.1e7, 1.6e8", "fastest_over_slowest": "12, 7.1, 4, 3"}, "descending by exchange": {"prefactor": "2.8e12, 2.7e12, 2.7e12, 2.7e12 (assumed to be that for hopping on the terrace, so these rates may be tenfold off or more)", "note": "The barrier is under 3 kT from 25 °C in PBEsol, r²SCAN+rVV10 and RPBE. The motion is then no longer by separate hops, and the rate is only a scale.", "PBEsol": "2.5e11, 4.0e11, 6.9e11, 9.4e11", "r²SCAN+rVV10": "6.0e11, 8.2e11, 1.2e12, 1.4e12", "RPBE": "4.6e11, 6.6e11, 9.9e11, 1.2e12", "fastest_over_slowest": "2.4, 2, 1.7, 1.5"}}, "sites_and_saddles_in_PBEsol": {"terrace site": {"nearest_neighbours_A": "2 Pt at 2.44, 1 Pt at 2.48", "distance_beyond_the_edge's_row_A": -4.02, "height_over_the_edge's_row_A": 1.99, "most_displaced_atom_of_the_slab": "Pt, by 0.17 Å", "adatom's_Bader_charge_e": 1.53, "adatom's_Hirshfeld_moment_muB": 0.0, "change_in_the_work_function_eV": -1.12, "atoms_around_the_adatom_A": "Zr 0.00 0.00 0.00; Pt -1.53 -0.31 -1.87; Pt 1.53 -0.31 -1.87; Pt 0.00 2.06 -1.38; Pt 0.00 -2.56 -2.23; Pt 2.81 2.03 -1.49; Pt -2.81 2.03 -1.49; Pt 0.00 0.96 -3.97"}, "saddle on the terrace": {"energy_over_the_terrace_site_eV": 0.193, "nearest_neighbours_A": "1 Pt at 2.39, 1 Pt at 2.41, 1 Pt at 2.70", "distance_beyond_the_edge's_row_A": -3.34, "height_over_the_edge's_row_A": 1.98, "most_displaced_atom_of_the_slab": "Pt, by 0.29 Å", "adatom's_Bader_charge_e": 1.54, "adatom's_Hirshfeld_moment_muB": 0.0, "change_in_the_work_function_eV": -1.11, "adatom's_rough_share_of_the_motion_along_the_path": 0.84, "atoms_around_the_adatom_A": "Zr 0.00 0.00 0.00; Pt -0.91 1.54 -1.59; Pt 0.73 -1.06 -2.04; Pt 1.94 1.28 -1.36; Pt -2.11 -0.92 -1.84; Pt 0.63 3.69 -1.36; Pt 3.44 -0.96 -2.00; Pt -0.77 -3.25 -2.41; Pt -0.77 0.30 -4.08; Pt -3.60 1.38 -1.61"}, "site at the brink": {"energy_over_the_terrace_site_eV": 0.433, "nearest_neighbours_A": "2 Pt at 2.45, 1 Pt at 2.48", "distance_beyond_the_edge's_row_A": -0.52, "height_over_the_edge's_row_A": 1.97, "most_displaced_atom_of_the_slab": "Pt, by 0.19 Å", "adatom's_Bader_charge_e": 1.45, "adatom's_Hirshfeld_moment_muB": 0.0, "change_in_the_work_function_eV": -1.17, "atoms_around_the_adatom_A": "Zr 0.00 0.00 0.00; Pt 1.50 0.90 -1.71; Pt -1.50 0.90 -1.71; Pt 0.00 -1.49 -1.99; Pt 2.79 -1.43 -2.09; Pt -2.79 -1.43 -2.09"}, "saddle of the descent by a hop": {"energy_over_the_terrace_site_eV": 1.014, "nearest_neighbours_A": "2 Pt at 2.34", "distance_beyond_the_edge's_row_A": 0.83, "height_over_the_edge's_row_A": 1.48, "most_displaced_atom_of_the_slab": "Pt, by 0.28 Å", "adatom's_Bader_charge_e": 1.43, "adatom's_Hirshfeld_moment_muB": 0.0, "change_in_the_work_function_eV": -1.19, "adatom's_rough_share_of_the_motion_along_the_path": 0.85, "atoms_around_the_adatom_A": "Zr 0.00 0.00 0.00; Pt 1.66 -0.52 -1.56; Pt -1.66 -0.52 -1.56; Pt 0.00 -2.70 -1.79; Pt 0.00 0.96 -3.15; Pt 2.83 -2.86 -1.86; Pt -2.83 -2.86 -1.86"}, "saddle of the descent by exchange": {"energy_over_the_terrace_site_eV": 0.496, "nearest_neighbours_A": "1 Pt at 2.40, 1 Pt at 2.43, 1 Pt at 2.58", "distance_beyond_the_edge's_row_A": -0.77, "height_over_the_edge's_row_A": 1.93, "most_displaced_atom_of_the_slab": "Pt, by 0.31 Å", "adatom's_Bader_charge_e": 1.48, "adatom's_Hirshfeld_moment_muB": 0.0, "change_in_the_work_function_eV": -1.11, "adatom's_rough_share_of_the_motion_along_the_path": 0.65, "atoms_around_the_adatom_A": "Zr 0.00 0.00 0.00; Pt -1.17 1.33 -1.63; Pt 0.47 -1.30 -2.00; Pt 1.76 1.06 -1.56; Pt -2.33 -1.15 -1.93; Pt 3.20 -1.21 -2.01"}, "site at the step's foot": {"energy_over_the_terrace_site_eV": -1.158, "nearest_neighbours_A": "1 Pt at 2.57, 2 Pt at 2.63, 1 Pt at 2.68, 1 Pt at 2.69", "distance_beyond_the_edge's_row_A": 2.48, "height_over_the_edge's_row_A": 0.06, "most_displaced_atom_of_the_slab": "Pt, by 0.19 Å", "adatom's_Bader_charge_e": 1.65, "adatom's_Hirshfeld_moment_muB": 0.0, "change_in_the_work_function_eV": -0.57, "atoms_around_the_adatom_A": "Zr 0.00 0.00 0.00; Pt 0.00 -0.93 -2.40; Pt -1.39 1.41 -1.72; Pt 1.40 1.41 -1.72; Pt -1.39 -2.26 -0.42; Pt 1.39 -2.26 -0.42; Pt -2.80 -0.86 -2.26; Pt 2.80 -0.86 -2.26; Pt 0.00 3.74 -1.49"}, "saddle along the step's foot": {"energy_over_the_terrace_site_eV": -0.568, "nearest_neighbours_A": "2 Pt at 2.46, 2 Pt at 2.64", "distance_beyond_the_edge's_row_A": 2.33, "height_over_the_edge's_row_A": -0.04, "most_displaced_atom_of_the_slab": "Pt, by 0.25 Å", "adatom's_Bader_charge_e": 1.63, "adatom's_Hirshfeld_moment_muB": 0.0, "change_in_the_work_function_eV": -0.58, "adatom's_rough_share_of_the_motion_along_the_path": 0.8, "atoms_around_the_adatom_A": "Zr 0.00 0.00 0.00; Pt 0.00 1.66 -1.81; Pt 0.00 -2.46 -0.17; Pt 1.40 -0.80 -2.09; Pt -1.40 -0.80 -2.09; Pt 2.77 1.54 -1.75; Pt -2.78 1.54 -1.75; Pt 2.78 -2.31 -0.31; Pt -2.78 -2.31 -0.31"}, "rearranged structure": {"energy_over_the_terrace_site_eV": -1.314, "nearest_neighbours_A": "1 Pt at 2.62, 1 Pt at 2.69, 1 Pt at 2.71, 1 Pt at 2.81, 2 Pt at 2.82, 2 Pt at 2.85", "distance_beyond_the_edge's_row_A": 0.26, "height_over_the_edge's_row_A": 0.14, "most_displaced_atom_of_the_slab": "Pt, by 2.83 Å, with its neighbours 1 Pt at 2.60, 1 Zr at 2.62, 1 Pt at 2.69, 1 Pt at 2.73 Å", "adatom's_Bader_charge_e": 1.76, "adatom's_Hirshfeld_moment_muB": 0.0, "change_in_the_work_function_eV": -0.27, "atoms_around_the_adatom_A": "Zr 0.00 0.00 0.00; Pt 1.49 2.13 0.31; Pt -1.38 1.28 -1.92; Pt -0.02 -1.13 -2.46; Pt 1.40 1.20 -2.12; Pt -2.81 -0.21 -0.16; Pt 1.38 -2.42 -0.45; Pt 2.84 -0.16 -0.11; Pt -1.38 -2.46 -0.45; Pt 0.02 3.58 -1.47; Pt -2.76 -1.16 -2.59; Pt 2.80 -1.17 -2.57"}}, "clean_surface": {"work_function_eV": {"PBEsol": 5.6, "r²SCAN+rVV10": 5.59, "RPBE": 5.34}, "largest_Hirshfeld_moment_of_an_atom_muB": {"PBEsol": 0.0, "r²SCAN+rVV10": 0.35, "RPBE": 0.0}}, "free_atom": {"moment_muB": {"PBEsol": 4.0, "r²SCAN+rVV10": 4.0, "RPBE": 2.0}, "note": "Each is that method's lowest state, while the real atom has 2 unpaired electrons (by ASE's table)."}, "notes_on_the_results": {"doubts": ["The search met a structure in which the atom has gone beneath the surface, or displaced or reacted with its atoms, and which is 0.15 eV lower in PBEsol. So any barriers are those of a metastable adatom. In PBEsol that structure is the exchange's end.", "For the site at the brink, saddle of the descent by exchange, saddle along the step's foot and clean slab, the program warned in RPBE that it couldn't rule out a lower magnetic state.", "The clean slab is magnetic in r²SCAN+rVV10 (up to 0.35 μB on an atom), but not in PBEsol and RPBE. That magnetism may be an error of the functional, which its values then carry."]}, "run_times": ["r²SCAN+rVV10 relaxation of a bulk metal in the DFT code (1 atoms): 10 s on 8 vCPUs (AMD EPYC).", "r²SCAN+rVV10 relaxation of a clean slab (96 atoms): 3,255 s on 16 vCPUs (AMD EPYC).", "PBEsol relaxation of a bulk metal in the DFT code (1 atoms): 7 s on 8 vCPUs (AMD EPYC).", "PBEsol relaxation of a clean slab, 2 runs (96 atoms): 137 to 415 s each on 16 vCPUs (AMD EPYC).", "search for sites and paths on the learned potential PET-MAD-S v1.6.0 (97 atoms): 296 s on 8 vCPUs (AMD EPYC).", "PBEsol single points that steer the search in the DFT code, 7 runs (97 atoms): 14 to 24 s each on one H100.", "search for sites and paths on the learned potential PET-OMAD-S v1.0.0, corrected to the DFT points so far, 3 runs (97 atoms): 174 to 281 s each on 8 vCPUs (AMD EPYC, Intel Xeon).", "PBEsol points that settle a minimum, and its search for lower states, in the DFT code, 4 runs (97 atoms): 30 to 35 s each on one H100.", "PBEsol points that settle a saddle, and its search for lower states, in the DFT code, 4 runs (97 atoms): 40 to 64 s each on one H100.", "PBEsol single point of a clean slab, with the search for lower states, in the DFT code (96 atoms): 382 s on 16 vCPUs (AMD EPYC).", "PBEsol states of a free atom in the DFT code (1 atoms): 100 s on 8 vCPUs (AMD EPYC).", "PBEsol single points for the adatom's vibrations in the DFT code, 6 runs (97 atoms): 26 to 35 s each on one H100.", "r²SCAN+rVV10 single point of a clean slab, with the search for lower states, in the DFT code (96 atoms): 2,962 s on 16 vCPUs (AMD EPYC).", "r²SCAN+rVV10 states of a free atom in the DFT code (1 atoms): 752 s on 8 vCPUs (AMD EPYC).", "r²SCAN+rVV10 points that settle a minimum, and its search for lower states, in the DFT code, 3 runs (97 atoms): 83 to 177 s each on one H100.", "r²SCAN+rVV10 points that settle a saddle, and its search for lower states, in the DFT code, 4 runs (97 atoms): 97 to 110 s each on one H100.", "RPBE relaxation of a bulk metal in the DFT code (1 atoms): 8 s on 8 vCPUs (AMD EPYC).", "RPBE relaxation of a clean slab, 2 runs (96 atoms): 187 to 917 s each on 16 vCPUs (AMD EPYC).", "RPBE single point of a clean slab, with the search for lower states, in the DFT code (96 atoms): 1,098 s on 16 vCPUs (AMD EPYC).", "RPBE states of a free atom in the DFT code (1 atoms): 22 s on 8 vCPUs (AMD EPYC).", "RPBE points that settle a minimum, and its search for lower states, in the DFT code, 3 runs (97 atoms): 32 to 53 s each on one H100.", "RPBE points that settle a saddle, and its search for lower states, in the DFT code, 4 runs (97 atoms): 46 to 89 s each on one H100."]}